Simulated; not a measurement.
{"formula": "Ag2MnSb2S6", "space_group": "C2/m", "property": "relaxed structure and formation energy", "method": {"name": "r²SCAN", "program": "dft", "known_error": "On magnetic metals in our tests, it missed measured formation enthalpies by 0.08 eV per atom and volumes by 2% on average. Its competing phases and elements may have used any of our builds. Put on one zero, their energies agreed within 0.13 meV per atom in nine of ten, but about one magnetic run in fifty ended in another state."}, "notes": ["A learned potential took the relaxation's first steps, and DFT finished it. No distortion of lower symmetry was looked for, except any that an order of spins or orbitals brings, so the crystal may be unstable against one.", "The values with spin–orbit coupling rest on a further run, with no atom moved and the spins started along c. All the others leave it out.", "The hull is built from a list of measured and predicted phases of these elements, in the same method. Most of those were relaxed by a learned potential and then loosely by DFT, which in a few left the potential's cell as it was.", "In our tests the cohesive energies of 22 transition metals missed by 0.4 eV per atom on average, and a compound carries its elements' errors in proportion.", "The states at the Fermi level are averaged over about 0.1 eV.", "A label such as S1 counts that element's sites, in the structure's order.", "Our list of phases has no other structure of this formula, so none was compared.", "Without a U, r²SCAN can turn an insulating sulfide or selenide with moments into a metal, as r²SCAN did GaV₄S₈ in our tests, though most such metals had no gap in HSE06 either.", "r²SCAN can give a metal moments that are too large, or that the real one lacks, and can choose the wrong order."], "caution": "Some of these results are doubtful; see the notes after them.", "values": {"formation_energy_eV_per_atom": -0.349, "energy_above_hull_meV_per_atom": 56, "cohesive_energy_eV_per_atom": 3.24, "band_gap_eV": 0.0, "states_at_fermi_level_per_eV_per_atom": 0.34, "unenhanced_sommerfeld_coefficient_mJ_per_K2_per_mol_of_atoms": 0.8, "density_g_per_cm3": 5.06, "volume_Å3_per_atom": 21.07, "magnetic_order": "antiferromagnetic", "kind_of_order_is_decided_in_this_method": false, "net_moment_μB_per_formula_unit": 0.0, "formation_energy_with_spin_orbit_eV_per_atom": -0.343, "band_gap_with_spin_orbit_eV": 0.0, "states_at_fermi_level_with_spin_orbit_per_eV_per_atom": 0.34, "dimensions_of_bonding": 3, "is_polar": false, "nearest_neighbours_Å": {"Mn–S": 2.54, "Sb–S": 2.61, "Ag–S": 2.68}, "neighbours": {"Ag": "6 S (2 at 2.68, 2 at 2.72 and 2 at 2.76 Å) [AgS₆ octahedron, angles 83 to 96°]", "Mn": "6 S (2 at 2.54 and 4 at 2.61 Å) [MnS₆ octahedron]", "Sb": "6 S (2 at 2.61, 2 at 2.66 and 2 at 2.70 Å) [SbS₆ octahedron, angles 86 to 94°]", "S1": "1 Mn at 2.54 Å, 2 Ag at 2.68 Å and 2 Sb at 2.70 Å", "S2": "1 Mn at 2.61 Å, 2 Sb at 2.61 and 2.66 Å and 2 Ag at 2.72 and 2.76 Å"}, "shortest_distances_of_other_pairs_Å": {"Ag–Ag": 3.73, "Mn–Sb": 3.75, "Sb–Sb": 3.76, "Ag–Sb": 3.8, "Ag–Mn": 3.86}, "lowest_mixture_of_other_formulas": [{"formula": "AgSbS2", "space_group": "C2/c", "share_of_atoms": 0.727, "formation_energy_eV_per_atom": -0.264, "structure_is_from": "the Materials Project"}, {"formula": "MnS2", "space_group": "P-3m1", "share_of_atoms": 0.273, "formation_energy_eV_per_atom": -0.782, "structure_is_by_analogy": true}], "energy_above_that_mixture_meV_per_atom": 56}, "structure": {"cell": {"a": 6.518, "b": 11.266, "c": 6.712, "beta": 109.91}, "sites": [["Ag", "4g", 0, 0.1695, 0], ["Mn", "2c", 0, 0, 0.5], ["Sb", "4h", 0, 0.333, 0.5], ["S", "4i", 0.2296, 0, 0.2616], ["S", "8j", 0.243, 0.1661, 0.7348]], "relaxed_in": "r²SCAN", "before_relaxation": {"source": "a calculated one from the Alexandria database", "space_group": "C2/m", "cell": {"a": 6.641, "b": 11.231, "c": 6.788, "beta": 111.07}, "sites": [["Ag", "4g", 0, 0.1762, 0], ["Mn", "2c", 0, 0, 0.5], ["Sb", "4h", 0, 0.331, 0.5], ["S", "4i", 0.1985, 0, 0.2729], ["S", "8j", 0.2378, 0.1582, 0.731]]}}, "notes_on_the_results": {"notes": ["Through its 6 S, Ag shares edges with 3 Ag, 2 Mn and 4 Sb, and corners with 2 Mn and 4 Sb. Through its 6 S, Mn shares edges with 4 Ag and 6 Sb, and corners with 4 Ag. Through its 6 S, Sb shares edges with 4 Ag, 3 Mn and 3 Sb, and corners with 4 Ag.", "The formation energy is relative to fcc Ag, antiferromagnetic δ-Mn (lower in r²SCAN than its usual form), rhombohedral Sb and orthorhombic S₈.", "The magnetic order is undecided, since the lowest states are too close to rank with confidence."]}, "run_times": {"relaxation_and_ground_state": ["The learned potential PET-OMat, first guess at the structure, which DFT may not use (11 atoms): 7 s on 4 vCPUs (Intel Xeon).", "r²SCAN single point (11 atoms, 36 k-points, spin-polarised): 11 s on 4 vCPUs (AMD EPYC).", "r²SCAN single point, 21 runs (spin-polarised): from 7 s (11 atoms, 160 k-points, light settings) to 82 s (44 atoms, 40 k-points, light settings) on 16 vCPUs (AMD EPYC), summing to 7.7 min.", "r²SCAN relaxation, 3 runs (spin-polarised): from 29 s (11 atoms, 180 k-points, 8 steps) to 62 s (22 atoms, 108 k-points, 8 steps) on 16 vCPUs (AMD EPYC), summing to 2.5 min.", "r²SCAN single point with band energies (22 atoms, 256 k-points, bands at 162 k-points, spin-polarised): 2.2 min on 16 vCPUs (AMD EPYC).", "r²SCAN single point with density of states (22 atoms, 42 k-points, 336-point k-mesh for the density of states, spin-polarised): 41 s on 16 vCPUs (AMD EPYC).", "r²SCAN+SOC single point with density of states (22 atoms, 42 k-points, 336-point k-mesh for the density of states): 98 s on 16 vCPUs (AMD EPYC).", "Together these used 3.9 vCPU-hours."]}}